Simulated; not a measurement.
{"formula": "MgZr3N4", "space_group": "I4/mmm", "property": "surface energy and work function", "of": {"face": "(1 0 0)", "termination": "MgZr3N4, with MgZr3N4 at 2.27 Å beneath it as cut"}, "method": {"name": "r²SCAN on a slab", "program": "dft", "known_error": "In our r²SCAN tests, work functions were 0.2 eV too low on average and up to 0.7 (37 faces of 16 crystals), and five elements' mean surface energies within 21% of measurement; compounds' are untested."}, "notes": ["The surface stress is rough: in our test on one face of a metal, it went from 0.8 to 1.9 N/m with the mesh and the thickness.", "The cut breaks 19.4 Zr–Zr (3.20 to 3.21 Å), 14.6 Zr–N (2.26 Å) and 4.9 Mg–N (2.26 Å) bonds per nm², for the two new faces together.", "The slab is bare and stoichiometric. A learned potential (PET-OMat) chose its cut and starting positions, from which r²SCAN relaxed it. A reconstruction may have been missed, and no other thickness was tried."], "caution": "The crystal's structure or ground state is in some doubt; see the notes after the results.", "values": {"surface_energy_J_per_m2": 1.54, "work_function_eV": 2.06, "tensile_surface_stress_averaged_over_directions_N_per_m": 3.2, "outer_atoms_move_out_from_slab_middle_A": {"Zr": -0.11, "N": 0.0, "Mg": -0.05}}, "structure": {"cell": {"a": 4.53, "c": 9.102}, "sites": [["Mg", "2a", 0, 0, 0], ["Zr", "2b", 0, 0, 0.5], ["Zr", "4d", 0, 0.5, 0.25], ["N", "4c", 0, 0.5, 0], ["N", "4e", 0, 0, 0.2465]], "relaxed_in": "r²SCAN", "starting_structure": "a calculated one from the Alexandria database", "slab": {"atoms": 40, "thickness_A": 11.3, "surface_cell": {"a": 4.53, "b": 9.1, "gamma": 90.0}}}, "ground_state": {"method": "r²SCAN", "program": "dft", "energy_above_hull_meV_per_atom": 14, "magnetic_order": "none"}, "notes_on_the_results": {"notes": ["The remaining notes are on the crystal's structure and ground state.", "The crystal lies 14 meV per atom above another structure of this formula, one from our own calculations in space group Pm-3m."]}, "run_times": {"this_property": ["The learned potential PET-OMat, first guess at the structure, which DFT may not use (8 atoms): 14 s on 4 vCPUs (AMD EPYC).", "The learned potential PET-OMat, screening and relaxations of candidate slabs, 3 runs (at most 112 atoms): from 24 s (1 face) to 2.5 min (12 faces) on 16 vCPUs (AMD EPYC), summing to 3.7 min.", "r²SCAN relaxation in a fixed cell (24 atoms, 64 k-points, cell with vacuum, 6 steps): 45 s on 4 vCPUs (Intel Xeon 6975P-C).", "r²SCAN relaxation in a fixed cell, 4 runs (cell with vacuum): from 28 s (40 atoms, 32 k-points, 6 steps) to 57 s (48 atoms, 32 k-points, 7 steps) on 16 vCPUs (AMD EPYC), summing to 2.4 min.", "r²SCAN single point, 7 runs: from 16 s (40 atoms, 72 k-points, cell with vacuum) to 51 s (48 atoms, 72 k-points, cell with vacuum) on 16 vCPUs (AMD EPYC), summing to 3.2 min.", "r²SCAN single point, 2 runs (8 atoms): 45 s (2,304 k-points) and 64 s (2,160 k-points) on 4 vCPUs.", "Together these used 2.7 vCPU-hours.", "These runs were for 5 cuts of its faces together."]}}